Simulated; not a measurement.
{"formula": "Ni2Pd5Cu", "space_group": "I4/mmm", "property": "magnetocrystalline anisotropy and orbital moments", "method": {"name": "r²SCAN with spin–orbit coupling, in the projected form, by second variation, summed by tetrahedra, without the spins' canting", "program": "dft", "known_error": "On 20 ferromagnetic metals in our tests, given their measured structures and orders, it had the measured easy direction for 16 and the anisotropy constant within a factor of two for 10, but another order can reverse its sign. r²SCAN has no unique form for spins that can tilt. On 60 random magnets with small cells, in the DFT code but with smearing, older PAW data and coarser k-meshes, the spin–orbit part in its multicollinear form, which we trust less, differed from the projected form's by a median of 21%, and had the other sign for 6."}, "notes": ["The anisotropy is for 0 K, and includes the dipolar energy. We haven't tested the orbital moments against measurements.", "An element's sites are numbered as they come in the structure.", "The remaining notes are on the crystal's structure and ground state.", "r²SCAN can give a metal moments that are too large, or that the real one lacks, and can choose the wrong order."], "caution": "Some of these results are doubtful; see the notes after them.", "values": {"anisotropy_constant_MJ_per_m3": 0.12, "anisotropy_energy_meV_per_magnetic_atom": 0.041, "easy_axis": "c", "hard_axis": "[110]", "direction_is_clear_of_the_k_point_error": false, "orbital_moments_μB": {"spins along c": {"Ni": 0.08, "Pd2": 0.0}, "spins along [1 −1 0]": {"Ni": 0.081, "Pd2": 0.007}}}, "structure": {"cell": {"a": 6.244, "c": 5.653}, "sites": [["Ni", "4c", 0, 0.5, 0], ["Pd", "2a", 0, 0, 0], ["Pd", "8f", 0.25, 0.25, 0.25], ["Cu", "2b", 0, 0, 0.5]], "relaxed_in": "r²SCAN", "starting_structure": "a calculated one from the Alexandria database"}, "ground_state": {"method": "r²SCAN", "program": "dft", "energy_above_hull_meV_per_atom": 93, "magnetic_order": "antiferromagnetic", "kind_of_order_is_decided_in_this_method": false}, "notes_on_the_results": {"notes": ["In the calculated order, spins are parallel out to 2.83 Å, and opposed in half of the Ni–Ni pairs at 4.42 Å and in half at 5.24 Å. The real crystal's pattern can be another.", "Spin–orbit coupling is added to the collinear state by second variation. In r²SCAN the spin moments within atomic spheres are Ni ±1.17; Pd2 ±0.06 and 0.00 μB.", "The easiest direction comes out as c. Spins along [1 −1 0] cost 0.041 meV per magnetic atom more, and along [110], the hardest, 0.048. The barrier between the first two is K = 0.118 MJ/m³, to within about 0.069 from the k-points and how they are summed. K is too near its error, so which direction is easier isn't settled. The order has less symmetry than the crystal, and this is for the domain whose spins are reversed by the shortest step along [1 −1 1] and kept by that along [111].", "In meV per magnetic atom, the energy along [1 −1 0] less that along c is made of −0.0047 from spin–orbit coupling in second variation with smearing, +0.0288 from removing the smearing and +0.0165 from the dipolar fields between the atoms (without a sample's shape). Half the change in each element's spin–orbit energy is Ni −0.0285, Pd +0.0311, Cu −0.0074. That splits what two elements cause together equally between them, and would add up to the first part if second order were exact. The shares leave out what removing the smearing adds, so they are at best a rough guide to which element causes the anisotropy.", "Orbital moments are means over a site's atoms, projected on orthogonalised (Löwdin) atomic orbitals, in second variation, and positive where parallel to the atom's spin.", "The elements' parts nearly cancel, so second variation may be far off a self-consistent result.", "The dipolar part is summed over the spin density of the run without spin–orbit coupling. It leaves out each atom's field on itself, taking an atom to be all the points that lie nearest to it. With touching spheres as the atoms, it would be +0.0166 meV per magnetic atom, in place of +0.0165.", "In its projected form, r²SCAN sees the spin density only along the direction that is being tested, so a tilt of the spins away from that direction has no exchange field. Symmetry lets the spins cant when they lie along some of these directions. The projected form leaves out the energy of that canting, which can exceed the whole anisotropy, and reverse its sign.", "The finest k-mesh has 1,440 points. The directions' energies are summed on it by tetrahedra, which have no smearing but converge more slowly with the k-mesh. The density, the spin and orbital moments and the elements' shares have a Gaussian smearing of 0.1 eV. The PAW data and the cutoff, of 528 eV, are the defaults of the DFT code.", "The remaining notes are on the crystal's structure and ground state.", "The magnetic order is undecided, since the lowest states are too close to rank with confidence.", "In its magnetic order, a distortion strains the crystal by up to 0.2%, which is averaged out in the structure that is given."]}, "run_times": {"this_property": ["r²SCAN single point (16 atoms, 180 k-points, spin-polarised): 75 s on 8 vCPUs (Intel Xeon).", "NumPy and SciPy, dipolar sum over the spin density: 8 s on 8 vCPUs (Intel Xeon).", "r²SCAN single point with force-theorem magnetic anisotropy, continued from the converged state (16 atoms, 180 k-points, 1,440-point k-mesh for the non-self-consistent bands, spin-polarised): 11 min on 8 vCPUs (Intel Xeon).", "Together these used 1.7 vCPU-hours."]}}